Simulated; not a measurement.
{"formula": "Mn3GeC", "space_group": "I4/mcm", "property": "optical response and colour of a metal", "method": {"name": "r²SCAN", "program": "dft", "known_error": "In our tests on 21 metals, its reflectance near 633 nm missed the measured one by 4 percentage points in the median, but by 19 to 28 in copper, TiN and AuAl₂, and in an earlier test by 38 in VN."}, "notes": ["The spectrum is that of independent particles, without local fields or spin–orbit coupling. The free electrons' damping isn't calculated, but taken as 0.1 eV. The transitions between bands are smeared by 0.1 eV, and their lifetimes, which would smooth peaks and dips, are left out.", "A reflectance is a flat surface's at normal incidence, and the colour is that of its mirror reflection in daylight. They and ε are means over polarisations. The film is free-standing and has that mean ε, and the sunlight is AM1.5G. The sphere is far smaller than the wavelength, and a value for a range is a mean over photon energy.", "These are the figures of the magnetic order that is given, and can change much with that order. The plasma energy and colour can be far off if the moments are false.", "The lowest plasmon is taken as the first energy at which ε₁ rises through zero with an ε₂ under 2, or under 5 if that zero is sharp. The strongest peak of energy loss can lie far higher. Over 8 eV ε₁ often grazes zero, so the plasmon can be many eV wide, and another zero could have counted. Its energy hasn't been tested against measurement.", "The remaining notes are on the crystal's structure and ground state.", "A real form can lie above another if it is made at high pressure or temperature. DFT can also misrank two forms, as r²SCAN puts rutile above anatase, and hcp Co above bcc.", "r²SCAN can give a metal moments that are too large, or that the real one lacks, and can choose the wrong order."], "structure": {"cell": {"a": 5.28, "c": 8.344}, "sites": [["Mn", "4a", 0, 0, 0.25], ["Mn", "8h", 0.1727, 0.6727, 0], ["Ge", "4b", 0, 0.5, 0.25], ["C", "4c", 0, 0, 0]], "relaxed_in": "r²SCAN", "starting_structure": "a measured one from the Crystallography Open Database"}, "values": {"unscreened_plasma_energy_of_free_electrons_eV": 2.05, "least_unscreened_plasma_energy_over_polarisations_eV": 1.9, "polarisation_of_plasmon_and_onset": "across c", "lowest_plasmon_eV": 19.53, "interband_onset_eV": null, "reflectance_percent": {"450 nm": 45, "550 nm": 52, "633 nm": 55, "650 nm": 55}, "permittivity_at_633_nm": {"ε1": 1.2, "ε2": 22}, "interband_ε2": {"0.5 eV": 48, "0.75 eV": 40, "1 eV": 37, "1.25 eV": 37, "1.5 eV": 29, "2 eV": 22, "3 eV": 14, "5 eV": 11}, "colour_CIELAB": {"L*": 77, "a*": 1, "b*": 7, "C*": 7}, "sunlight_absorbed_by_an_opaque_piece_percent": 45, "daylight_through_a_10_nm_film_percent": 24, "width_of_hyperbolic_range_eV": 0.0, "absorption_of_a_small_sphere_in_water_um2_per_um3": {"400 to 700 nm": 14, "700 to 1350 nm": 4.1}, "mean_interband_ε2_from_800_to_2500_nm": 37}, "ground_state": {"method": "r²SCAN", "program": "dft", "energy_above_hull_meV_per_atom": 37, "magnetic_order": "ferrimagnetic"}, "notes_on_the_results": {"notes": ["The free electrons' plasma energy is 2.05 eV (2.1 across c and 1.9 along c). The plasmon is given for light polarised across c, where the crystal conducts best. That polarisation's ε₁ first rises through zero at 0.29 eV, but with an ε₂ of 78 that is too damped to count as a plasmon. The lowest zero that is sharp, or has little loss, is the plasmon at 19.53 eV.", "For light polarised across c, the ε₂ of the transitions between bands is already over 1 at 0.3 eV, the lowest energy that is looked at, so no onset is given. A clear window, in which it stays under 1 just above the plasmon, is looked for only where the plasmon lies under 5 eV.", "At 633 nm, by axis, ε is 2.9 + 24i across c and −2.4 + 19i along c.", "The absorption of a small sphere of it in water has no strong, clear peak between 0.5 and 5 eV, but rises to 48 μm² per μm³ by 5 eV. The sphere's plasmon needs ε₁ near −3.5 and a small ε₂.", "From 1.80 eV to 2.35 eV, ε₁ is negative for one polarisation and positive for another, and that is the widest of several such stretches. But to count as hyperbolic it has to be larger in size than ε₂ in both, and no such range is 0.05 eV wide. Within that stretch it comes nearest at 1.92 eV, where ε is 3.2 + 24i across c and −2.6 + 20i along c.", "The remaining notes are on the crystal's structure and ground state.", "The crystal lies 37 meV per atom above another structure of this formula, one built by analogy with a form of V₃GeC, in space group Cmcm."]}, "run_times": {"this_property": ["r²SCAN single point with independent-particle optics (10 atoms, 800 k-points, 69 empty bands, spin-polarised): 77 min on 4 vCPUs (Intel Xeon)."]}}